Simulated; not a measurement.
{"formula": "In2Sn", "space_group": "I4/mmm", "property": "optical response and colour of a metal", "method": {"name": "r²SCAN", "program": "dft", "known_error": "In our tests on 21 metals, its reflectance near 633 nm missed the measured one by 4 percentage points in the median, but by 19 to 28 in copper, TiN and AuAl₂, and in an earlier test by 38 in VN."}, "notes": ["The spectrum is that of independent particles, without local fields or spin–orbit coupling. The free electrons' damping isn't calculated, but taken as 0.1 eV. The transitions between bands are smeared by 0.1 eV, and their lifetimes, which would smooth peaks and dips, are left out.", "A reflectance is a flat surface's at normal incidence, and the colour is that of its mirror reflection in daylight. They and ε are means over polarisations. The film is free-standing and has that mean ε, and the sunlight is AM1.5G. The sphere is far smaller than the wavelength, and a value for a range is a mean over photon energy.", "The lowest plasmon is taken as the first energy at which ε₁ rises through zero with an ε₂ under 2, or under 5 if that zero is sharp. The strongest peak of energy loss can lie far higher. Over 8 eV ε₁ often grazes zero, so the plasmon can be many eV wide, and another zero could have counted. Its energy hasn't been tested against measurement.", "The remaining notes are on the crystal's structure and ground state.", "r²SCAN puts grey tin, the reference for Sn, about 0.1 eV per atom too far below white tin, the metal (against the real difference in Mehl et al., arXiv:2010.07168). So a metal's formation energy can be about 0.1 eV too high for each Sn atom, as our fit to measured intermetallics also finds, with a wide scatter. That changes its energy above the hull only where elemental Sn is a competing phase."], "caution": "The crystal's structure or ground state is in some doubt; see the notes after the results.", "structure": {"cell": {"a": 3.232, "c": 15.382}, "sites": [["In", "4e", 0, 0, 0.3334], ["Sn", "2a", 0, 0, 0]], "relaxed_in": "r²SCAN", "starting_structure": "a calculated one from the Alexandria database"}, "values": {"unscreened_plasma_energy_of_free_electrons_eV": 9.28, "least_unscreened_plasma_energy_over_polarisations_eV": 8.92, "polarisation_of_plasmon_and_onset": "none, as they are those of the mean ε", "lowest_plasmon_eV": 11.69, "interband_onset_eV": null, "reflectance_percent": {"450 nm": 89, "550 nm": 88, "633 nm": 89, "650 nm": 89}, "permittivity_at_633_nm": {"ε1": -42, "ε2": 19}, "interband_ε2": {"0.5 eV": 111, "0.75 eV": 92, "1 eV": 76, "1.25 eV": 63, "1.5 eV": 37, "2 eV": 17, "3 eV": 5.3, "5 eV": 1.2}, "plasmonic_quality_−ε1/ε2_at_633_nm": 2.2, "colour_CIELAB": {"L*": 95, "a*": 0, "b*": 0, "C*": 1}, "sunlight_absorbed_by_an_opaque_piece_percent": 11, "daylight_through_a_10_nm_film_percent": 13, "width_of_hyperbolic_range_eV": 0.0, "absorption_of_a_small_sphere_in_water_um2_per_um3": {"400 to 700 nm": 3.9, "700 to 1350 nm": 1.0}, "mean_interband_ε2_from_800_to_2500_nm": 75}, "ground_state": {"method": "r²SCAN", "program": "dft", "energy_above_hull_meV_per_atom": 91, "magnetic_order": "none"}, "notes_on_the_results": {"notes": ["The free electrons' plasma energy is 9.28 eV (9.5 across c and 8.9 along c). With the transitions between bands, the lowest plasmon lies at 11.69 eV, where the mean ε₁ rises through zero and ε₂, with the free electrons' part, is 0.12.", "The mean ε₂ of the transitions between bands is already over 1 at 0.3 eV, the lowest energy that is looked at, so no onset is given. A clear window, in which it stays under 1 just above the plasmon, is looked for only where the plasmon lies under 5 eV.", "The absorption of a small sphere of it in water has no strong, clear peak between 0.5 and 5 eV, but rises to 62 μm² per μm³ by 5 eV. The sphere's plasmon needs ε₁ near −3.5 and a small ε₂.", "The remaining notes are on the crystal's structure and ground state.", "The crystal's relaxation began in space group Fmmm with 3 atoms in the primitive cell, and ended within 0.03 Å of the higher symmetry of space group I4/mmm.", "Another structure of this formula, one from Alexandria in space group Cmmm, lies 17 meV per atom below the crystal."]}, "run_times": {"this_property": ["r²SCAN single point with independent-particle optics (3 atoms, 800 k-points, 400-point k-mesh for the optics, 45 bands, k·p interpolation between the k-points): 46 s on 4 vCPUs (AMD EPYC)."]}}